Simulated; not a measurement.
{"about": "The threshold displacement energy is the least kinetic energy that one atom of a crystal has to be given for a defect to be left behind. It decides which ions and electrons damage the crystal in plasma etching, ion implantation and electron microscopy, and it depends strongly on the direction of the kick. This record gathers one atom's thresholds in all the directions that were calculated, each of which has a record of its own. Simulators of implantation and radiation damage take the mean over directions. The damage may be among any of the crystal's elements, and not only the struck one.", "case": "Si, bonded to 4 N, in Si3N4 (β-Si₃N₄ structure)", "method": "Born–Oppenheimer molecular dynamics in r²SCAN, in VASP (plane waves to 400 eV, the PAW files Si_GW, N_GW_new, the Γ point alone, no spin, and Gaussian smearing of 0.1 eV), in a cell of 182 atoms at the lattice constants of r²SCAN. One atom of the relaxed crystal is given the kick, and our own velocity Verlet integrator moves the atoms on VASP's forces. Friction on the half of the atoms that lie farthest from the kick stands in for the rest of the crystal. A trajectory ends once every atom is back on a site of its own element, though not necessarily its first one, or once the damage has stopped changing. What is left is then relaxed, and counts as damage if an atom is still out of place and the cell lies over 0.5 eV above the perfect one. The kick is raised in strides of 20%, or more while no atom gets far, and the first stride that leaves damage is halved. Where an atom first went over 1.8 bonds and came back, at under two thirds of the threshold, the kicks 9.5% on either side are tried too.", "limits": "The nuclei are classical and start at rest, with no thermal or zero-point motion, which would blur the threshold. The electrons stay in their lowest state without spin, so excited states and doping play no part. The cell as a whole is neutral, though a vacancy and an interstitial in it can take opposite charges. Damage counts as lasting if it's still there at the end, however small the barrier to its healing, so much of it may not survive at room temperature. A stronger kick doesn't always leave more damage, and a narrow window of damage can be missed between the kicks that were tried, or below them.", "tests_of_the_method": "The cell's size, the friction and the rules for ending a trajectory were tested without DFT, on 180 thresholds in eight classical models of Si, diamond, SiC, GaN, CdTe, quartz and MgO, against longer runs in cells of about 4,000 atoms with no friction, and with the damage relaxed in both. Of the thresholds for any damage, 60% were the same and 86% within 20%, but 8% differed by over a factor of 1.5, and those for a vacancy and an interstitial did about as well. In the same models a search in steps of 9.5% found a lower window of damage in a tenth of the cases, a median 30% lower. The PAW files' errors at short range are from two free atoms' energy in r²SCAN, in VASP at 400 eV, less that with all electrons, in PySCF. Of 24 relaxed vacancy–interstitial pairs that were drawn at random (in Al2O3, AlN, GaAs, Ge, MgO, Si3N4, SiC, SiGe, SiO2), and run for 0.5 ps at about 250 K, 24 lasted. ", "lab_check": "In crystals of this sort these thresholds haven't been checked against measurements. In oxides, the same method's least thresholds for O came out 60% and 72% under two measured ones.", "crystal_in_r²SCAN": {"name": "Si3N4 (β-Si₃N₄ structure)", "axes_in_which_directions_are_indexed_Å": {"a": [7.602, 0.0, 0.0], "b": [-3.801, 6.584, 0.0], "c": [0.0, 0.0, 2.905]}, "volume_per_atom_Å³": 10.39, "masses_Da": {"Si": 28.08, "N": 14.01}, "shortest_distance_between_the_supercell's_images_Å": 13.2, "the_struck_atom's_bonds_Å": {"N": [1.73, 1.73, 1.74, 1.74]}, "the_struck_atom's_Bader_charge": 3.08, "mean_Bader_charges": {"Si": 3.08, "N": -2.31}}, "threshold_in_r²SCAN_for_any_lasting_damage": {"least_found": {"eV": 21.6, "direction": "about 3° off the line of one of its bonds, towards that neighbour, 3° from pointing at a bonded neighbour", "note": "The site that is emptied is one of N."}, "mean_over_random_directions": {"eV": 62.8, "standard_error_eV": 8.4, "standard_error_as_percent": 13, "directions": 6, "note": "In 1 of its 6 directions, the kick empties a site of another element, and none of Si."}}, "threshold_in_r²SCAN_for_a_vacancy_and_an_interstitial": {"least_found": {"eV": 21.6, "direction": "about 3° off the line of one of its bonds, towards that neighbour, 3° from pointing at a bonded neighbour", "note": "The site that is emptied is one of N."}, "mean_over_random_directions": {"eV": 62.8, "standard_error_eV": 8.4, "standard_error_as_percent": 13, "directions": 6, "note": "In 1 of its 6 directions, the kick empties a site of another element, and none of Si."}}, "by_direction_in_r²SCAN": [{"direction": "about 3° off [0 0 0 1], 31° from pointing at a bonded neighbour", "unit_vector": [-0.025, -0.046, 0.999], "for_any_lasting_damage_eV": 102.0, "for_a_vacancy_and_an_interstitial_eV": 102.0, "doubts": ["Some of these results are doubtful; see the notes after them."], "notes_on_the_results": {"doubts": ["At 106.0 eV one of the 3 sites that count as empty has its own atom only 0.88 bonds away, so there may be one vacancy fewer."]}}, {"direction": "about 3° off [1 1 −2 0], 25° from pointing at a bonded neighbour", "unit_vector": [0.51, 0.859, -0.051], "for_any_lasting_damage_eV": 37.4, "for_a_vacancy_and_an_interstitial_eV": 37.4, "note": "The site that is emptied is one of N."}, {"direction": "about 3° off [1 0 −1 0], 51° from pointing at a bonded neighbour", "unit_vector": [0.882, 0.469, 0.039], "for_any_lasting_damage_eV": 34.2, "for_a_vacancy_and_an_interstitial_eV": 34.2}, {"direction": "about 3° off [−1 0 1 0], 55° from pointing at a bonded neighbour", "unit_vector": [-0.888, -0.459, -0.025], "for_any_lasting_damage_eV": 70.8, "for_a_vacancy_and_an_interstitial_eV": 70.8}, {"direction": "about 3° off the line of one of its bonds, towards that neighbour, 3° from pointing at a bonded neighbour", "unit_vector": [0.899, -0.437, -0.007], "for_any_lasting_damage_eV": 21.6, "for_a_vacancy_and_an_interstitial_eV": 21.6, "note": "The site that is emptied is one of N."}, {"direction": "about 3° off the line of one of its bonds, away from that neighbour, 68° from pointing at a bonded neighbour", "unit_vector": [-0.913, 0.405, 0.05], "for_any_lasting_damage_eV": 37.4, "for_a_vacancy_and_an_interstitial_eV": 37.4}, {"direction": "random direction 1, along [−0.54 0.06 0.49 −1], 34° from pointing at a bonded neighbour", "unit_vector": [-0.836, -0.384, -0.392], "for_any_lasting_damage_eV": 93.0, "for_a_vacancy_and_an_interstitial_eV": 93.0, "doubts": ["Some of these results are doubtful; see the notes after them."], "notes_on_the_results": {"doubts": ["At 97.2 eV one of the 2 sites that count as empty has its own atom only 0.89 bonds away, so there may be one vacancy fewer."]}}, {"direction": "random direction 2, along [−0.11 −0.13 0.24 1], 23° from pointing at a bonded neighbour", "unit_vector": [-0.321, -0.601, 0.732], "for_any_lasting_damage_eV": 53.8, "for_a_vacancy_and_an_interstitial_eV": 53.8, "note": "The site that is emptied is one of N."}, {"direction": "random direction 3, along [−0.23 −0.31 0.54 1], 41° from pointing at a bonded neighbour", "unit_vector": [-0.383, -0.82, 0.426], "for_any_lasting_damage_eV": 53.8, "for_a_vacancy_and_an_interstitial_eV": 53.8}, {"direction": "random direction 4, along [0.18 −0.36 0.18 −1], 49° from pointing at a bonded neighbour", "unit_vector": [0.414, -0.707, -0.573], "for_any_lasting_damage_eV": 64.5, "for_a_vacancy_and_an_interstitial_eV": 64.5}, {"direction": "random direction 5, along [−0.9 −0.1 1 −0.09], 56° from pointing at a bonded neighbour", "unit_vector": [-0.816, -0.578, -0.021], "for_any_lasting_damage_eV": 77.5, "for_a_vacancy_and_an_interstitial_eV": 77.5, "doubts": ["Some of these results are doubtful; see the notes after them."], "notes_on_the_results": {"doubts": ["At 81.0 eV the damage is inferred and wasn't seen, since its chain of replacements ran right across the periodic cell into the image of its own vacancy."]}}, {"direction": "random direction 6, along [0.23 0.03 −0.26 1], 60° from pointing at a bonded neighbour", "unit_vector": [0.606, 0.439, 0.663], "for_any_lasting_damage_eV": 34.2, "for_a_vacancy_and_an_interstitial_eV": 34.2}], "structures": {"about": "Lengths are in Å, positions are Cartesian, and atoms are counted from 0.", "primitive_cell": {"symbols": ["Si", "Si", "Si", "Si", "Si", "Si", "N", "N", "N", "N", "N", "N", "N", "N"], "cell": [[7.6021, 0.0, 0.0], [-3.8011, 6.5836, 0.0], [0.0, 0.0, 2.9051]], "positions": [[-1.592, 5.0628, 2.1788], [5.3931, 1.5208, 0.7263], [3.5885, 3.9102, 0.7263], [0.2125, 2.6735, 2.1788], [1.3795, 5.431, 2.1788], [2.4215, 1.1527, 0.7263], [0.0, 4.3891, 2.1788], [3.8011, 2.1945, 0.7263], [2.3935, 0.2036, 2.1788], [1.4075, 6.38, 0.7263], [-2.428, 4.6126, 0.7263], [6.229, 1.9711, 2.1788], [2.7806, 4.409, 2.1788], [1.0204, 2.1746, 0.7263]]}, "struck_atom_of_the_primitive_cell": 0, "supercell_in_primitive_vectors": [[2, 1, 0], [1, -1, 1], [1, 0, -4]], "struck_atom_of_the_supercell": {"number": 0, "starts_at": [-1.592, 5.063, 2.179]}}, "run_times": ["a leg of a r²SCAN trajectory in VASP, 298 runs (182 atoms): 258 to 4,999 s each on 32 vCPUs (AMD EPYC, Intel Xeon).", "r²SCAN relaxation after a trajectory, in VASP, 20 runs (182 atoms): 585 to 2,642 s each on 32 vCPUs (AMD EPYC, Intel Xeon)."]}